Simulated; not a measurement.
{"series": "Core levels of the compounds M(OMe)3, as free molecules", "what_changes": "the central atom M", "about": "These values are gathered from the members' own records, and the series may have further members that aren't given here. A pair of members is compared in the methods that have both. The methods disagree on it if two put it in opposite orders, each by more than any stated margin, and it's otherwise too close to tell if one is within that margin. Signs are counted likewise. A percentage is null where the mean size is within the margin. Agreement between methods doesn't show that they're right.", "quantities": [{"quantity": "C 1s binding energy from the vacuum level, in eV", "methods_and_checks": ["Plane-wave PAW DFT in VASP 6.6.1, as the difference of total energies with and without a core hole, corrected on a surface for the hole's periodic images. Each functional takes the same structure, which r²SCAN+rVV10 in our DFT code relaxed, mostly from a learned potential's proposal. Each element's binding energies are tied to one measured line, so the functionals' agreement on their size shows little, and it's their changes between members that test them. The runs have a frozen core, and on our test molecules r²SCAN's 2p shifts of Al, Si, P and S were on average 6 to 7% larger than all-electron PySCF's, by up to 0.6 eV, and some metals' were off by as large a share or more. A small shift whose initial- and final-state parts nearly cancel can be off by a larger one. A member with unlike atoms of an element gives the sort that its note names. Unless the quantity names an element, that atom can be of another element from one member to the next, as the one that binds comes first. Outside metals each face has its own zero, its vacuum level, so a change of binding energy between faces includes that of their potentials, and spectra wouldn't show it as it stands. Members can differ in their site and coverage, and their own records have the known errors."], "members": [{"member": "B(OMe)3", "note": "1s of C bonded to 3 H and O", "r²SCAN": 292.21, "HSE06": 292.23, "RPBE": 292.1, "PBEsol": 292.17}, {"member": "Al(OMe)3", "note": "1s of C bonded to 3 H and O; its sort is unchecked against measurements", "r²SCAN": 292.2, "HSE06": 292.21, "RPBE": 292.09, "PBEsol": 292.16}, {"member": "P(OMe)3", "note": "1s of C bonded to 3 H and O", "r²SCAN": 292.33, "HSE06": 292.36, "RPBE": 292.21, "PBEsol": 292.29}], "agreement": {"margin": 0.1, "all methods": {"on_each_member's_sign": {"agree": 3, "disagree": 0}, "on_each_pair's_order": {"agree": 2, "disagree": 0, "too_close_to_tell": 1}}, "HSE06 against r²SCAN": {"on_each_member's_sign": {"agree": 3, "disagree": 0}, "on_each_pair's_order": {"agree": 2, "disagree": 0, "too_close_to_tell": 1}, "mean_difference": 0.02, "mean_absolute_difference_as_percent_of_the_mean_size": 0.0, "mean_absolute_difference_in_changes_between_members_as_percent_of_their_mean_size": null}, "RPBE against r²SCAN": {"on_each_member's_sign": {"agree": 3, "disagree": 0}, "on_each_pair's_order": {"agree": 2, "disagree": 0, "too_close_to_tell": 1}, "mean_difference": -0.113, "mean_absolute_difference_as_percent_of_the_mean_size": 0.0, "mean_absolute_difference_in_changes_between_members_as_percent_of_their_mean_size": null}, "PBEsol against r²SCAN": {"on_each_member's_sign": {"agree": 3, "disagree": 0}, "on_each_pair's_order": {"agree": 2, "disagree": 0, "too_close_to_tell": 1}, "mean_difference": -0.04, "mean_absolute_difference_as_percent_of_the_mean_size": 0.0, "mean_absolute_difference_in_changes_between_members_as_percent_of_their_mean_size": null}}}, {"quantity": "O 1s binding energy from the vacuum level, in eV", "methods_and_checks": ["Plane-wave PAW DFT in VASP 6.6.1, as the difference of total energies with and without a core hole, corrected on a surface for the hole's periodic images. Each functional takes the same structure, which r²SCAN+rVV10 in our DFT code relaxed, mostly from a learned potential's proposal. Each element's binding energies are tied to one measured line, so the functionals' agreement on their size shows little, and it's their changes between members that test them. The runs have a frozen core, and on our test molecules r²SCAN's 2p shifts of Al, Si, P and S were on average 6 to 7% larger than all-electron PySCF's, by up to 0.6 eV, and some metals' were off by as large a share or more. A small shift whose initial- and final-state parts nearly cancel can be off by a larger one. A member with unlike atoms of an element gives the sort that its note names. Unless the quantity names an element, that atom can be of another element from one member to the next, as the one that binds comes first. Outside metals each face has its own zero, its vacuum level, so a change of binding energy between faces includes that of their potentials, and spectra wouldn't show it as it stands. Members can differ in their site and coverage, and their own records have the known errors."], "members": [{"member": "B(OMe)3", "note": "1s of O bonded to B and C", "r²SCAN": 538.34, "HSE06": 538.33, "RPBE": 538.24, "PBEsol": 538.45}, {"member": "Al(OMe)3", "note": "1s of O bonded to C and Al; its sort is unchecked against measurements", "r²SCAN": 537.58, "HSE06": 537.55, "RPBE": 537.47, "PBEsol": 537.69}, {"member": "P(OMe)3", "note": "1s of O bonded to C and P", "r²SCAN": 538.22, "HSE06": 538.19, "RPBE": 538.11, "PBEsol": 538.33}], "agreement": {"margin": 0.1, "all methods": {"on_each_member's_sign": {"agree": 3, "disagree": 0}, "on_each_pair's_order": {"agree": 3, "disagree": 0}}, "HSE06 against r²SCAN": {"on_each_member's_sign": {"agree": 3, "disagree": 0}, "on_each_pair's_order": {"agree": 3, "disagree": 0}, "mean_difference": -0.0233, "mean_absolute_difference_as_percent_of_the_mean_size": 0.0, "mean_absolute_difference_in_changes_between_members_as_percent_of_their_mean_size": 2.6}, "RPBE against r²SCAN": {"on_each_member's_sign": {"agree": 3, "disagree": 0}, "on_each_pair's_order": {"agree": 3, "disagree": 0}, "mean_difference": -0.107, "mean_absolute_difference_as_percent_of_the_mean_size": 0.0, "mean_absolute_difference_in_changes_between_members_as_percent_of_their_mean_size": 1.3}, "PBEsol against r²SCAN": {"on_each_member's_sign": {"agree": 3, "disagree": 0}, "on_each_pair's_order": {"agree": 3, "disagree": 0}, "mean_difference": 0.11, "mean_absolute_difference_as_percent_of_the_mean_size": 0.0, "mean_absolute_difference_in_changes_between_members_as_percent_of_their_mean_size": 0.0}}}]}